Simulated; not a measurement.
{"material": "A free film of polar orthorhombic (Pca2₁) ZrO2 with (111) faces, 5 layers of cations thick, in a 1×2 cell, at its crystal's own lattice, with 3 × (F⁻ added on the polarisation's positive face and O replaced by F on its negative one) in the cell", "series": ["A free film of polar orthorhombic (Pca2₁) ZrO2 with (111) faces, 5 layers of cations thick, in a 1×2 cell, at its crystal's own lattice. What changes is what cancels the polarisation's bound charge.", "A free film of a compound in the phase polar orthorhombic (Pca2₁) with (111) faces, 5 layers of cations thick, in a 1×2 cell, at its crystal's own lattice, with 3 × (F⁻ added on the polarisation's positive face and O replaced by F on its negative one) in the cell. What changes is the compound.", "A free film of polar orthorhombic (Pca2₁) ZrO2 with (111) faces, 5 layers of cations thick, in a 1×2 cell, at its crystal's own lattice, with n × (F⁻ added on the polarisation's positive face and O replaced by F on its negative one) in the cell. What changes is the number n."], "method": "Plane-wave PAW DFT in VASP 6.6.1, with static nuclei and a 600 eV cutoff, on a neutral periodic film of Zr40O77F6 with 14 Å of vacuum and a dipole correction. It was cut from the crystal's r²SCAN+rVV10 structure (indexed on a cell of 5.273, 5.062 and 5.085 Å at 90.0°, 90.0° and 90.0°), with a face of 7.175 × 14.619 Å at 60.8°. Energies are on a 1×1 k-mesh that is shifted off Γ. Levels are on a 2×1 one with Γ, which can miss a band's edge, and so are HSE06's energies, as differences from r²SCAN+rVV10's. One-shot HSE06 is HSE06's energy and levels on r²SCAN+rVV10's orbitals, without self-consistency. There is no vibrational energy, substrate or electrode. The learned potential PET-MAD, with an electrostatic term of ours, relaxed 953 arrangements of a face on 1 cut of the crystal, with the inside held, and then 48 whole films. It also relaxed 1 start made from the forms that like films take at another thickness or strain, in a smaller cell or in a like compound. With steps from PET-MAD, r²SCAN+rVV10 relaxed 4 structures, and this is the lowest that keeps the phase. The others ended +0.06, +0.32 and +0.33 eV from it. No larger cell was searched, and no other phase unless this film or a like one fell into it. Its cations were cut only as they can be in the face's smallest cell. Every atom was free, with no symmetry. The other functionals' values are single points on that structure and on its crystal's. By our own marks, a film keeps its phase if at most a twentieth of its middle layers' bonds break, as few are new, and as vectors they lie within 0.35 Å of the crystal's on average. A bond that moves by over 1.2 Å counts as broken.", "known_errors": ["We have no measured energy for this sort of ending.", "The crystals' ionisation energies in HSE06, one-shot or self-consistent, against 9 from photoemission on oxides and GaN: 7% off on average (our mark is 10%), and 3 are too large in size; the changes between them are 71% off (mark 50%), and 24 of 27 go the right way. This missed our marks.", "A search with twice the effort, from another seed, found a lower form, by over 0.02 J/m², in 3 of 34 films with an ending or moved ions that keep their phase. The largest gain was 0.09 J/m², or 8% of their mean surface energy.", "The records give the forms so found, but a film with no such start may have missed as much.", "In PBEsol, Quantum ESPRESSO's energies for each area differ from VASP's by 1.1% on average, in 82 of our bare films.", "On average over the 319 of our bare ZrO2 films that had both, one-shot HSE06 differs from self-consistent HSE06 by 0.2% in the energy for each area, +0.05 eV (+0.6%) in the ionisation energy and +0.12 eV (+2.4%) in the gap."], "doubts": ["Some of these results are doubtful; see the notes after them."], "thickness_at_the_crystal's_density_nm": 1.48, "r²SCAN+rVV10_phase": "Of the 106 bonds that its middle has as cut, it has broken 0, and it has made 0 new. As vectors they lie 0.13 Å from the crystal's. The coordination there is 6.7. So it keeps its phase.", "energies": {"about": "The film's energy over that of its crystal and the gases, for the area of its two faces, so it's their mean. The cell takes up 6 HF and gives off 3 H2O, as free molecules at 0 K.", "excess_energy_J_per_m2": {"r²SCAN+rVV10": 0.777, "r²SCAN": 0.582, "PBEsol": 0.591, "LDA": 0.735, "one-shot HSE06": 0.577, "spread_as_percent_of_the_main_value": 26}, "the_compound's_usual_phase": "monoclinic (P2₁/c)", "the_film's_energy_over_that_phase's_crystal_and_the_gases_meV_per_cation": {"r²SCAN+rVV10": 256.6, "r²SCAN": 216.3, "PBEsol": 221.1, "LDA": 250.0, "one-shot HSE06": 227.0}, "its_own_crystal's_part_of_that_meV_per_cation": {"r²SCAN+rVV10": 34.8, "r²SCAN": 50.0, "PBEsol": 52.3, "LDA": 40.1, "one-shot HSE06": 62.4}, "energy_of_the_change_from_the_bare_film_eV": {"for": "each pair of charges", "r²SCAN+rVV10": -3.092, "r²SCAN": -2.918, "PBEsol": -2.665, "LDA": -3.043, "one-shot HSE06": -2.547, "methods_agree_on_the_sign": "yes"}}, "r²SCAN+rVV10_stress": {"about": "The film's stress beyond its crystal's, as the mean of its two faces. It's positive where a face would shrink, and x is along the cell's first axis.", "excess_stress_N_per_m": {"xx": 4.88, "yy": 3.22, "xy": -0.19}}, "r²SCAN+rVV10_polarisation": {"the_crystal's_bound_charge_by_formal_charges": "1.82 e on each face of the cell (32 μC/cm²), positive on the bottom", "opposite_charge_of_the_moved_ions_e": 3, "cations'_mean_shift_against_the_anions_along_x_y_and_the_normal_A": {"in_the_crystal": [0.205, -0.115, -0.169], "in_the_film's_middle": [0.239, -0.153, -0.245]}, "about_that_shift": "The film's is the crystal's, plus the mean change in each middle cation's offset from the centre of the 8 anions that are its nearest in the unstrained crystal. ", "that_shift_in_the_middle_along_the_crystal's_as_percent_of_it": 129}, "levels_eV": {"the_top's_vacuum_over_the_bottom's": {"r²SCAN+rVV10": -0.38, "r²SCAN": -0.38, "PBEsol": -0.34, "LDA": -0.33}, "about_the_edges": "Against the vacuum beside each face. The film's own edges are its last filled and first empty levels, wherever in the film they lie. The crystal's edges are those of the bulk, placed by the mean potential at the middle layers' cations, so they leave out surface states and confinement.", "the_film's_own_edges": {"r²SCAN+rVV10": {"top": {"ionisation_energy": 6.59, "electron_affinity": 2.58}, "bottom": {"ionisation_energy": 6.97, "electron_affinity": 2.96}, "gap": 4.01}, "one-shot HSE06": {"top": {"ionisation_energy": 7.32, "electron_affinity": 2.11}, "bottom": {"ionisation_energy": 7.7, "electron_affinity": 2.49}, "gap": 5.21}}, "the_crystal's_edges": {"r²SCAN+rVV10": {"top": {"ionisation_energy": 6.72, "electron_affinity": 2.34}, "bottom": {"ionisation_energy": 7.11, "electron_affinity": 2.72}, "gap": 4.39}, "one-shot HSE06": {"top": {"ionisation_energy": 7.47, "electron_affinity": 1.86}, "bottom": {"ionisation_energy": 7.85, "electron_affinity": 2.24}, "gap": 5.61}}, "change_in_the_crystal's_ionisation_energy_from_the_bare_film_as_the_faces'_mean": {"r²SCAN+rVV10": -0.53, "one-shot HSE06": -0.53, "methods_agree_on_the_sign": "yes"}}, "r²SCAN+rVV10_structure": {"about": "Coordinations are Hoppe's effective ones, with their weighted bond lengths. An anion's charge is Bader's, with its hydrogens'. A face's anions are those down to 1.2 Å under its outer layer of cations.", "space_group_within_0.05_A": "P1", "its_cut_leaves_two_like_faces": false, "the_crystal": {"coordination": 6.8, "bond_A": 2.148, "bader_charge_e": 2.68, "anions": ["8 O on 3 cations at 2.12 Å, -1.33 e", "8 O on 4 cations at 2.19 Å, -1.35 e"]}, "layers_of_cations_from_the_top": {"coordination": [5.9, 6.7, 6.7, 6.9, 5.8], "bond_A": [2.119, 2.147, 2.15, 2.169, 2.125], "bader_charge_e": [2.67, 2.68, 2.68, 2.68, 2.67]}, "spacings_between_them_A": [2.954, 2.953, 2.926, 2.936], "their_changes_from_the_crystal's_percent": [-0.4, -0.4, -1.3, -1.0], "each_face's_anions_and_any_foreign_ones_inside": {"top": ["3 F on 2 cations at 2.18 Å, -0.79 e", "1 O on 2 cations at 2.00 Å, -1.27 e", "8 O on 3 cations at 2.16 Å, -1.33 e", "4 O on 4 cations at 2.19 Å, -1.34 e"], "bottom": ["3 F on 2 cations at 2.17 Å, -0.78 e", "1 O on 2 cations at 2.04 Å, -1.28 e", "7 O on 3 cations at 2.19 Å, -1.33 e", "4 O on 4 cations at 2.19 Å, -1.34 e"]}, "cell_A": [[7.175, 0.0, 0.0], [7.143, 12.756, 0.0], [0.0, 0.0, 28.4]], "fractional_positions": {"F": "0.2574 0.6298 0.7527; 0.2604 0.1281 0.7514; 0.7360 0.9849 0.7442; 0.3953 0.8834 0.2564; 0.4310 0.3670 0.2544; 0.8833 0.2504 0.2473", "O": "0.7427 0.4799 0.7406; 0.3125 0.4295 0.7339; 0.3100 0.9326 0.7338; 0.8065 0.1617 0.7323; 0.7999 0.6665 0.7316; 0.1400 0.8209 0.7195; 0.1493 0.3156 0.7175; 0.6747 0.8453 0.6916; 0.6742 0.3394 0.6900; 0.5152 0.1303 0.6780; 0.5052 0.6359 0.6770; 0.1378 0.5885 0.6766; 0.1374 0.0875 0.6763; 0.9307 0.9727 0.6499; 0.9336 0.4728 0.6484; 0.3991 0.8261 0.6393; 0.4011 0.3223 0.6384; 0.9925 0.7698 0.6339; 0.9928 0.2696 0.6335; 0.4824 0.4936 0.6295; 0.4757 0.9952 0.6282; 0.8040 0.6675 0.6131; 0.8058 0.1668 0.6130; 0.3352 0.6796 0.5856; 0.3353 0.1806 0.5853; 0.8021 0.9269 0.5747; 0.8023 0.4263 0.5733; 0.1680 0.9753 0.5720; 0.1766 0.4741 0.5715; 0.5811 0.8140 0.5451; 0.5812 0.3130 0.5443; 0.0460 0.6747 0.5355; 0.0446 0.1754 0.5352; 0.6606 0.1100 0.5314; 0.6587 0.6100 0.5313; 0.1386 0.8369 0.5245; 0.1412 0.3369 0.5234; 0.4576 0.0111 0.5144; 0.4602 0.5104 0.5118; 0.9994 0.5246 0.4806; 0.9951 0.0238 0.4800; 0.4582 0.7668 0.4699; 0.8055 0.8235 0.4674; 0.4619 0.2652 0.4673; 0.8064 0.3236 0.4672; 0.2230 0.1554 0.4431; 0.2319 0.6583 0.4407; 0.6738 0.0306 0.4387; 0.6820 0.5314 0.4364; 0.3267 0.9535 0.4290; 0.3327 0.4522 0.4271; 0.7955 0.6817 0.4188; 0.7981 0.1810 0.4182; 0.0887 0.3623 0.4181; 0.0914 0.8596 0.4181; 0.6536 0.3770 0.3735; 0.6386 0.8654 0.3719; 0.4130 0.1809 0.3663; 0.1146 0.1101 0.3645; 0.1169 0.6125 0.3644; 0.4474 0.6803 0.3606; 0.7871 0.0106 0.3514; 0.8152 0.5199 0.3469; 0.2404 0.9007 0.3454; 0.2528 0.3997 0.3438; 0.9922 0.2952 0.3248; 0.9868 0.7958 0.3246; 0.6726 0.2307 0.3222; 0.4489 0.5272 0.3110; 0.4406 0.0303 0.3102; 0.7504 0.7168 0.2909; 0.9868 0.0516 0.2769; 0.3225 0.2117 0.2687; 0.0554 0.5342 0.2673; 0.3095 0.7114 0.2672; 0.7992 0.4522 0.2627; 0.8033 0.9377 0.2607", "Zr": "0.9837 0.4976 0.7148; 0.9951 0.0004 0.7135; 0.4781 0.5054 0.7064; 0.9933 0.7327 0.7063; 0.4754 0.7699 0.7061; 0.9890 0.2364 0.7058; 0.4750 0.2711 0.7057; 0.4636 0.0081 0.7023; 0.6693 0.8341 0.6086; 0.6672 0.3352 0.6081; 0.6552 0.5790 0.6067; 0.6544 0.0806 0.6063; 0.1488 0.6040 0.6026; 0.1455 0.1065 0.6005; 0.1361 0.8490 0.5986; 0.1358 0.3505 0.5978; 0.3316 0.6733 0.5056; 0.3344 0.1743 0.5047; 0.3166 0.9219 0.5018; 0.3217 0.4190 0.4998; 0.8076 0.9481 0.4992; 0.8097 0.4480 0.4977; 0.7943 0.6908 0.4947; 0.7937 0.1914 0.4935; 0.9971 0.5155 0.4015; 0.9893 0.0166 0.4011; 0.9682 0.7656 0.3998; 0.9787 0.2646 0.3994; 0.4483 0.7966 0.3979; 0.4688 0.2945 0.3922; 0.4570 0.0392 0.3909; 0.4625 0.5404 0.3899; 0.6590 0.8730 0.2980; 0.6667 0.3688 0.2974; 0.6381 0.1111 0.2973; 0.1289 0.6380 0.2944; 0.1243 0.1433 0.2943; 0.6449 0.6062 0.2925; 0.1169 0.8821 0.2869; 0.1307 0.3816 0.2850"}}, "notes_on_the_results": {"doubts": ["By formal charges, the crystal's polarisation and any moved ions leave over 11 μC/cm² on each face. So its energy and stress include those of the field and the changed polarisation throughout it, and aren't its faces' own."]}, "run_times": ["a crystal's r²SCAN+rVV10 relaxation in VASP, with steps from PET-MAD, 10 runs (12 to 24 atoms): 274 to 1,537 s each on 16 vCPUs (AMD EPYC, Intel Xeon).", "a search of the faces with the learned potential PET-MAD, 5 runs (60 to 123 atoms): 288 to 1,762 s each on 16 vCPUs (AMD EPYC, Intel Xeon).", "a film's r²SCAN+rVV10 relaxation in VASP, with steps from PET-MAD, 4 runs (123 atoms): 1,141 to 1,646 s each on 32 vCPUs (AMD EPYC, Intel Xeon).", "relaxations with the learned potential PET-MAD, 3 runs (60 to 123 atoms): 57 to 103 s each on 8 vCPUs (AMD EPYC, Intel Xeon).", "a film's single points in VASP, in r²SCAN+rVV10, r²SCAN, PBEsol and the LDA, with Bader's charges by critic2 (123 atoms): 3,025 s on 32 vCPUs (Intel Xeon).", "a film's one-shot HSE06 single point in VASP, after one in r²SCAN+rVV10 (123 atoms): 2,161 s on 32 vCPUs (AMD EPYC).", "a crystal's single points in VASP, in r²SCAN+rVV10, r²SCAN, PBEsol and the LDA, with Bader's charges by critic2, 2 runs (12 to 24 atoms): 209 to 554 s each on 8 vCPUs (AMD EPYC, Intel Xeon).", "a crystal's one-shot HSE06 single point in VASP, after one in r²SCAN+rVV10 (24 atoms): 256 s on 16 vCPUs (Intel Xeon).", "a crystal's single points in VASP, in r²SCAN+rVV10, r²SCAN, PBEsol and the LDA, with Bader's charges by critic2, 2 runs (12 atoms): 179 to 240 s each on 16 vCPUs (AMD EPYC).", "a crystal's one-shot HSE06 single point in VASP, after one in r²SCAN+rVV10, 3 runs (12 atoms): 171 to 297 s each on 8 vCPUs (AMD EPYC).", "a film's r²SCAN+rVV10 relaxation in VASP, with steps from PET-MAD, 3 runs (60 atoms): 636 to 2,165 s each on 16 vCPUs (AMD EPYC).", "a film's single points in VASP, in r²SCAN+rVV10, r²SCAN, PBEsol and the LDA, with Bader's charges by critic2 (60 atoms): 2,123 s on 16 vCPUs (AMD EPYC).", "a film's one-shot HSE06 single point in VASP, after one in r²SCAN+rVV10 (60 atoms): 1,203 s on 16 vCPUs (AMD EPYC).", "a crystal's r²SCAN+rVV10 relaxation in VASP, with steps from PET-MAD, 2 runs (12 atoms): 330 to 446 s each on 8 vCPUs (Intel Xeon).", "a molecule's r²SCAN+rVV10 relaxation in VASP, and its single points in the other functionals, 2 runs (2 to 3 atoms): 457 to 496 s each on 16 vCPUs (AMD EPYC)."]}